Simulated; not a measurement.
{"material": "amorphous Al₅₀Hf₃₃Y₁₇ oxide", "nominal_atomic_percent": {"Al": 18.76, "Hf": 12.38, "O": 62.48, "Y": 6.38}, "how_its_cells_were_made": "The learned potential PET-MAD-S 1.6 cooled 6 melts of about 97 atoms (starting temperature 4000 to 4300 K) at 87 to 94 K/ps, with its pressure corrected to DFT's, to 45% of their starting temperature, and then to 300 K in a few ps. VASP, in r²SCAN+rVV10 without spin, then relaxed each glass's atoms and volume at 0 K. Springs kept the hot anions from pairing. So fast a quench leaves more disorder than a real glass has, and the composition may really crystallise or unmix.", "cell": "Number 3 of 6. One cell's values scatter about the glass's.", "atoms_in_the_cell": {"Al": 18, "Hf": 12, "O": 60, "Y": 6}, "structure": {"method": "A learned potential's quench, last relaxed in r²SCAN+rVV10 by our DFT code.", "cubic_cell_side_angstrom": 10.383, "positions_angstrom": {"Al": [[4.26, 9.13, 7.45], [5.02, 1.59, 3.79], [0.68, 2.69, 8.11], [7.4, 1.04, 2.38], [0.34, 8.43, 9.42], [3.39, 4.38, 6.12], [2.45, 1.89, 2.58], [8.25, 6.91, 3.9], [2.97, 7.87, 0.26], [0.62, 7.21, 2.12], [6.27, 5.51, 2.23], [8.28, 2.83, 7.54], [2.35, 7.19, 7.41], [4.87, 3.05, 1.09], [7.66, 3.7, 4.48], [1.5, 0.13, 7.16], [9.23, 0.28, 8.91], [4.07, 1.41, 6.73]], "Hf": [[9.97, 1.44, 5.01], [8.25, 7.97, 0.69], [5.17, 6.99, 5.15], [7.72, 3.12, 0.07], [6.32, 4.94, 7.42], [2.87, 5.11, 2.63], [7.05, 0.09, 5.28], [2.4, 9.37, 4.38], [3.08, 4.74, 9.29], [10.14, 8.26, 6.29], [2.82, 0.4, 10.0], [7.07, 8.35, 7.76]], "O": [[9.13, 4.47, 0.6], [8.64, 0.34, 3.72], [7.56, 5.25, 3.51], [9.98, 3.96, 7.22], [3.99, 7.48, 6.7], [8.84, 1.86, 1.46], [0.79, 1.77, 6.53], [9.46, 2.02, 8.82], [7.88, 4.42, 8.67], [6.92, 2.21, 8.8], [6.3, 4.2, 1.08], [2.46, 9.02, 7.93], [5.42, 8.57, 8.76], [7.26, 9.67, 1.26], [8.23, 7.33, 9.12], [3.32, 2.92, 7.01], [8.28, 9.04, 6.12], [4.97, 5.03, 5.8], [5.73, 9.28, 6.28], [5.36, 1.47, 5.54], [1.63, 1.19, 8.67], [9.57, 9.63, 10.34], [9.45, 3.42, 4.42], [0.81, 1.58, 3.42], [10.35, 9.66, 7.96], [2.53, 4.51, 4.6], [6.84, 2.43, 3.61], [1.68, 9.02, 10.38], [2.88, 6.74, 9.28], [4.18, 2.78, 2.74], [3.0, 0.12, 6.08], [6.64, 6.99, 1.35], [4.88, 4.55, 8.61], [7.65, 10.09, 8.59], [3.36, 0.6, 3.49], [6.05, 0.15, 3.38], [4.35, 0.45, 8.2], [10.31, 7.16, 0.35], [1.86, 3.49, 2.06], [0.57, 9.92, 5.45], [0.72, 5.66, 3.04], [1.77, 0.99, 1.18], [1.11, 8.81, 2.91], [8.31, 1.42, 6.26], [9.16, 7.59, 2.52], [2.32, 5.37, 7.14], [6.32, 1.77, 1.08], [7.35, 3.74, 6.2], [4.81, 5.87, 3.17], [9.35, 6.68, 5.25], [2.44, 6.88, 1.63], [4.07, 1.9, 0.01], [4.13, 9.22, 0.59], [3.77, 4.56, 0.79], [1.25, 3.92, 9.29], [6.74, 7.81, 4.07], [1.56, 7.53, 5.66], [3.99, 8.26, 4.03], [0.45, 7.2, 8.01], [6.72, 6.69, 6.64]], "Y": [[5.94, 0.39, 9.74], [0.56, 5.14, 5.45], [5.44, 8.67, 2.34], [10.34, 0.05, 1.93], [10.17, 3.65, 2.28], [9.82, 5.4, 9.12]]}}, "density": {"method": "The volume that VASP's r²SCAN+rVV10 gave after the learned potential's quench.", "known_error": "It was 4% from the measured density (root mean square) in 45 oxide glasses and dense films.", "g_per_cm3": 6.11}, "thermal_conductivity": {"method": "Calculated by the harmonic theory of Allen and Feldman, in r²SCAN+rVV10 without spin, by our plane-wave PAW DFT code. That relaxed the cell's atoms again at its volume, to 0.003 eV/Å, and found its force constants by perturbation theory, at 500 eV and Γ. They were interpolated to 4×4×4 wavevectors, with the long-ranged forces of the Born charges. A mode's diffusivity sums its couplings to the others by the heat flux, and we gave that sum's delta function a Gaussian's standard deviation of 1.4 meV, which is four spacings of the lower half of the modes. The modes have Bose–Einstein statistics, and the structure is frozen at every temperature. Anharmonicity, the long free paths of sound waves, any electrons' heat and a film's interfaces are left out.", "known_error": "It usually reads low, and it failed its check on films. For about 55 bulk oxide glasses at room temperature, it gave a median 0.8 of the measured value, and 0.65 to 1.1 for eight in ten. About a quarter of those were measured as diffusivities, which we multiplied by our own heat capacities. For 19 oxide and nitride films the median was 0.8 too, but that range was 0.5 to 1.6, and it predicted the changes between one laboratory's films no better than assuming none. In–Zn and In–Ga–Zn oxides read 0.45 to 0.75, and no oxide of Hf or Zr could be checked. Other temperatures are nearly unchecked, and the cold values can be much lower still, as Si₃N₄'s was at 100 K.", "at_300_k_w_per_m_k": 0.886, "along_x_y_and_z_at_300_k_w_per_m_k": [0.929, 0.861, 0.869], "by_temperature_w_per_m_k": {"100 K": 0.378, "150 K": 0.557, "200 K": 0.699, "250 K": 0.807, "300 K": 0.886, "400 K": 0.988, "500 K": 1.05, "600 K": 1.08}}, "dielectric_response": {"method": "Perturbation theory in r²SCAN+rVV10 by our DFT code, on a shifted 2×2×2 mesh, with the ions' part from the harmonic modes at Γ. One soft mode can dominate that part in a cell.", "known_error": "These weren't themselves checked against measurements. In 356 oxide cells both constants were a median 2% above those of a method in VASP, whose static constant erred by about 25% against measured oxides. That one was 1.6 to 1.8 times too high for five of nine films with much La or Zr, and only 0.4 to 0.6 of the four highest measured constants, those of Nb₂O₅, SrTa₂O₆, LaLuO₃ and a bismuth borate.", "electronic_dielectric_constant": 3.61, "static_dielectric_constant": 14.4, "mean_born_charges_e": {"Al": 2.94, "Hf": 4.68, "O": -2.19, "Y": 3.75}}, "run_times": ["r²SCAN+rVV10 relaxation, perturbation theory with a field and Allen–Feldman sums in our DFT code (96 atoms): 510 s on 16 vCPUs (AMD EPYC)."]}